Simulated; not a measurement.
{"formula": "CuZn2AlS4", "space_group": "I-42m", "property": "point defect", "of": {"defect": "Zn vacancy"}, "method": {"name": "r²SCAN supercell at one k-point, searched from several starting structures in PBEsol, corrected for its size, and set against HSE06's band edges", "program": "VASP 6.6.1, with our DFT code for the band edges and the permittivity, and pydefect 0.10.1 for the correction", "known_error": "This sort of defect wasn't checked systematically, but donors' levels deeper than 0.1 eV were 0.4 eV from measured ones on average, and anion vacancies' 0.6 eV; formation energies were 0.5 eV off for Schottky and Frenkel pairs, nearly all in halides, and a like calculation of neutral oxygen vacancies was 0.8 eV off."}, "notes": ["At a charge of 0 or above, the vacancy's holes can bond the anions around it in many ways. So further starting structures brought those anions together, or moved one towards the empty site. The most promising new structures, if any, were also relaxed in r²SCAN, and count where it finds them clearly lower. A still lower one isn't ruled out.", "The remaining notes are on the crystal's structure and ground state.", "r²SCAN puts Cu's and Ag's filled d levels too high, so such a compound's gap is typically 0.6 to 1.1 eV too narrow, and can close."], "caution": "Some of these results are doubtful; see the notes after them.", "structure": {"cell": {"a": 5.343, "c": 10.63}, "sites": [["Cu", "2a", 0, 0, 0], ["Zn", "4d", 0, 0.5, 0.25], ["Al", "2b", 0, 0, 0.5], ["S", "8i", 0.2463, 0.2463, 0.3786]], "relaxed_in": "r²SCAN", "starting_structure": "a calculated one, made by putting other elements into a structure from the Materials Project or the Crystallography Open Database and relaxing it with the learned potential PET-OMat"}, "values": {"host_band_gap_eV": 3.08, "stable_charges": [0, -1, -2], "further_charges_may_be_stable": true, "transition_levels": [{"charges": "0/-1", "above_valence_band_eV": null, "below_conduction_band_eV": null}, {"charges": "-1/-2", "above_valence_band_eV": 1.35, "below_conduction_band_eV": 1.73}], "formation_energy_with_fermi_level_at_valence_band_top_eV": {"0": 2.0, "-1": 2.11, "-2": 3.46}, "formation_energy_with_fermi_level_in_mid_gap_eV": 0.38, "growth_for_these_energies": {"favours_the_defect": "most", "chemical_potentials_from_elements_at_0_K_eV": {"Zn": -1.96}, "in_equilibrium_with": ["elemental S", "solid ZnS from the Materials Project"]}, "opposite_growth": {"chemical_potentials_from_elements_at_0_K_eV": {"Zn": -0.66}, "in_equilibrium_with": ["elemental Cu", "solid CuAlS₂ from the Materials Project", "solid ZnAl₂S₄ from the Materials Project"], "adds_to_formation_energy_eV": 1.31}, "unpaired_electrons": {"0": 2, "-1": 1, "-2": 0}}, "ground_state": {"method": "r²SCAN", "program": "our DFT code", "energy_above_hull_meV_per_atom": 1, "magnetic_order": "none"}, "notes_on_the_results": {"notes": ["Charges from +2 to −2 were calculated, in a supercell of 48 atoms whose images lie 10.0 Å apart. There, at one mean-value k-point, away from Γ, VASP relaxed 21 defect structures with PBEsol, and then, with r²SCAN, the best at each charge that the defect held. A relaxation stops, often at its first step in the second functional, once it is predicted to gain under 4 meV more in the first or 8 meV in the second, and that gain is counted. One that runs out of steps may have up to 50 meV left. The size correction (after Kumagai and Oba) uses a static permittivity of 8.3.", "Aligned by the mean electrostatic potential, HSE06's valence-band top lies 0.75 eV below r²SCAN's, and its conduction-band bottom 0.12 eV above r²SCAN's, whose gap is 2.21 eV with the supercell's settings. Unless it is said below, a deep level stays put while those edges move, so its depth changes by that edge's shift.", "At a charge of 0 the hole has a wide orbital made of the band's own states, so that hole's energy is counted from the valence-band top, and moves with it from r²SCAN to HSE06. It isn't clear whether one of its orbitals shifts with a band edge from r²SCAN to HSE06, which leaves its donor level and its acceptor level unsettled.", "At a charge of −2, its 4 nearest S (at first 2.33 Å away) move about 0.1 Å inwards. At a charge of −1, with one unpaired electron and 60% of the atoms' spin on four Cu and one S, its 4 nearest S (at first 2.33 Å away) move about 0.05 Å inwards. At a charge of 0, with two unpaired electrons and 65% of the atoms' spin on four Cu and three S, its 4 nearest S (at first 2.33 Å away) move about 0.05 Å inwards.", "The following capture's numbers are only for information, and aren't settled, since its level may in truth be shallow. At a charge of −1 the defect can capture an electron from the conduction-band bottom, which frees 1.73 eV. The atoms then move, by 0.8 amu^½ Å in mass-weighted distance, and give 0.11 eV to phonons, so the emission peaks at 1.61 eV. Of that relaxation, 0.09 eV is the correction for the cell's size, mostly for the ions' polarisation beyond it. The motion and its forces are only those within the cell. They relax too little within the cell for the phonons' energy to be told from noise, but by a classical estimate the band is 0.18 eV wide at half its height at 300 K. As it came, that energy is 37 meV, for a Huang–Rhys factor of 3.1, which is only for information. The two states' parabolas cross 5.7 eV up, which is the classical barrier to capture without light. Any error in HSE06's gap passes into these energies.", "With the Fermi level at the conduction-band bottom, Cu on Zn's site and a distant vacancy of Cu together cost 0.9 eV less, so there this vacancy may turn into such a pair.", "These numbers aren't settled, and are only for information. Counted from the valence-band top, the runs put the level (0/−1) at 0.11 eV.", "With the Fermi level at the valence-band top, the formation energy is 3.05 eV at a charge of +2 and 2.80 eV at +1. By these runs those charges are never stable, and in a larger cell the defect may not keep them.", "With the Fermi level less than 1.35 eV below the conduction-band bottom its energy is below zero, so it would form until it had pushed the Fermi level back.", "The depth of the level (−1/−2) is nearly all the valence-band top's move to HSE06's and the size correction, so it may in truth be shallow. Each charge's spin was chosen at a k-point that splits degenerate levels, and in PBEsol unless another came close there, so a higher one may be the true one. HSE06 often makes so wide a gap too narrow, by a few tenths of an eV or, in the widest, by over 2 eV, so levels may lie further from one edge or both than is given, and one just inside the true gap may be missed. The edges' error also passes into the formation energies of charged states, and of those with a shallow or localised carrier."]}, "run_times": {"this_property": ["Our DFT code, r²SCAN single point (8 atoms, 75 k-points): 4 s on 4 vCPUs (AMD EPYC).", "Our DFT code, HSE06 single point (8 atoms, 75 k-points): 24 s on 16 vCPUs (AMD EPYC).", "Our DFT code, r²SCAN single point with band energies (8 atoms, 147 k-points, bands at 4 k-points): 7 s on 4 vCPUs (AMD EPYC).", "Our DFT code, r²SCAN DFPT Γ-point phonons, permittivity and Born charges with their ground state (8 atoms, 5×5×5 k-mesh, further k-points of its own for the field's response): 45 s on 4 vCPUs (AMD EPYC 9R45).", "pydefect, finite-size charge corrections, 25 runs: 2 to 3 s each on 4 vCPUs, summing to 56 s.", "Its runs, timed or not, include those on the perfect crystal, and any on an element, but not those behind its hull of competing phases."]}}